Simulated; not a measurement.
{"formula": "SrLa2MgCo", "space_group": "P4/mmm", "property": "plasma frequency and Fermi velocity", "method": {"name": "r²SCAN", "program": "The DFT code and BoltzTraP2 26.3.1", "known_error": "In our tests on 28 metals, its plasma frequencies missed the measured ones by 13% in the median and were mostly too high, most of all in the magnets Fe and FeSn, at 1.7 and 2.6 times the measured."}, "notes": ["BoltzTraP2 interpolated the bands from 322 irreducible k-points. The sums over the Fermi surface are at 300 K, without spin–orbit coupling. The plasma frequency is Drude's, unscreened. All electrons are taken to have one mean free path λ, which isn't calculated. Correlations that make electrons heavier are left out.", "The remaining notes are on the crystal's structure and ground state.", "r²SCAN puts the magnetic metals Cr, Fe and Co too low in energy beside many of their compounds, so one that has been made can seem unstable, most of all where that element is among its competing phases."], "structure": {"cell": {"a": 5.364, "c": 5.463}, "sites": [["Sr", "1a", 0, 0, 0], ["La", "2e", 0, 0.5, 0.5], ["Mg", "1c", 0.5, 0.5, 0], ["Co", "1d", 0.5, 0.5, 0.5]], "relaxed_in": "r²SCAN", "starting_structure": "a calculated one from the Alexandria database"}, "values": {"plasma_frequency_eV": 2.94, "rms_fermi_velocity_1e5_m_per_s": 3.8, "resistivity_times_mean_free_path_1e-16_ohm_m2": 24.5, "lowest_plasma_frequency_eV": 2.57, "highest_plasma_frequency_eV": 3.11, "resistivity_times_mean_free_path_along_best_axis_1e-16_ohm_m2": 22.2, "resistivity_times_mean_free_path_along_worst_axis_1e-16_ohm_m2": 31.1}, "ground_state": {"method": "r²SCAN", "program": "dft", "energy_above_hull_meV_per_atom": 109, "magnetic_order": "none"}, "notes_on_the_results": {"notes": ["The plasma frequency is 3.11 eV in the ab plane and 2.57 along c, with a root mean square of 2.94. On their own k-mesh, these sums have 0.72 states per eV and atom at the Fermi level.", "The resistivity times λ is 22.2 × 10⁻¹⁶ Ω m² in the ab plane and 31.1 along c, with a harmonic mean of 24.5."]}, "run_times": {"this_property": ["r²SCAN single point with band energies, 2 runs (5 atoms, 288 k-points): 12 s (bands at 58 k-points) and 17 s (bands at 135 k-points) on 4 vCPUs (AMD EPYC).", "r²SCAN single point with band energies, 3 runs (5 atoms, 288 k-points): from 9 s (bands at 322 k-points) to 10 s (bands at 320 k-points) on 16 vCPUs (AMD EPYC), summing to 28 s.", "BoltzTraP2, band interpolation and Boltzmann transport, 3 runs (5 atoms, 5 bands): from 2 s (135 irreducible k-points) to 3 s (322 irreducible k-points) on 4 vCPUs (AMD EPYC), summing to 8 s.", "Together these used 9.9 vCPU-minutes."]}}